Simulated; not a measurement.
{"formula": "SmCuPb", "space_group": "P6_3mc", "property": "phonon-limited electrical resistivity", "method": {"name": "Harmonic phonons and their coupling to the electrons by linear response in r²SCAN, without spin–orbit coupling, and then the Boltzmann equation, whose result our own script scales to the converged plasma energy", "program": "our DFT code", "known_error": "In our tests it gave 0.35 to 1.6 times the measured resistivities of 37 compounds, and typically 0.85 times, but no crystal in those tests has 4f moments."}, "notes": ["The mesh of phonons stands for a supercell 14 Å wide. The electrons' smearing of 0.4 eV, with which the phonons were calculated, can hide a weak charge-density wave. For the sums over the Fermi surface, the phonons and their coupling were interpolated onto a much denser mesh.", "The resistivity that is given without an axis is the inverse of the conductivity's mean over directions, the mean free path is a mean too, and the plasma energy a root mean square.", "The 4f moments of Sm, which would scatter the carriers too, are left out. Spin–orbit coupling is left out, which may matter with Pb.", "In our tests on 20 superconductors, λ in r²SCAN was typically 1.5 times the value inferred from experiment.", "The remaining notes are on the crystal's structure and ground state.", "A real form can lie above another if it is made at high pressure or temperature. DFT can also misrank two forms, as r²SCAN puts rutile above anatase, and hcp Co above bcc.", "Sm is calculated as trivalent, with its 4f electrons held in the core, so their moment and levels are left out. Its PAW file is pslibrary's, regenerated with an added f projector that was set by agreement with VASP.", "The ground state's values with spin–orbit coupling are our DFT code's without it, plus the changes that VASP finds in r²SCAN, since our DFT code can't add it with our PAW files that hold 4f electrons in the core."], "caution": "Some of these results are doubtful; see the notes after them.", "structure": {"cell": {"a": 4.624, "c": 7.539}, "sites": [["Sm", "2a", 0, 0, 0], ["Cu", "2b", "1/3", "2/3", 0.1762], ["Pb", "2b", "1/3", "2/3", 0.7695]], "relaxed_in": "r²SCAN", "starting_structure": "a calculated one from the Materials Project"}, "values": {"resistivity_300K_microohm_cm": 35, "resistivity_by_axis_300K_microohm_cm": {"a": 27, "c": 81}, "resistivity_rise_300K_percent_per_K": 0.35, "resistivity_77K_microohm_cm": 6.9, "resistivity_of_8nm_wire_along_best_of_three_axes_300K_microohm_cm": 91, "current_weighted_mean_free_path_300K_nm": 31, "drude_lifetime_300K_fs": 42, "electronic_thermal_conductivity_by_wiedemann_franz_300K_W_per_m_K": 21, "plasma_energy_eV": 1.8, "plasma_energy_by_axis_eV": {"a": 2.1, "c": 1.2}, "root_mean_square_fermi_speed_1e6_m_per_s": 0.48, "states_of_both_spins_at_fermi_level_per_eV_per_atom": 0.13, "electron_phonon_coupling_lambda": 0.09, "transport_electron_phonon_coupling": 0.1, "phonon_energy_below_which_half_of_the_transport_coupling_lies_meV": 12, "phonon_energy_below_which_half_of_the_resistivity_at_77K_lies_meV": 11}, "ground_state": {"method": "r²SCAN", "program": "our DFT code", "energy_above_hull_meV_per_atom": 26, "magnetic_order_without_4f_moments": "none"}, "notes_on_the_results": {"notes": ["In μΩ cm, the resistivity is 1207 times the transport coupling, λ_tr, over the square of the plasma energy in eV, times 0.98 for how fully 300 K excites the phonons, and times 0.97 for the rest: the current favours the states that scatter least, and the bands change within kT of the Fermi level. The rise with temperature and the value at 77 K are by Ziman's formula, which at 77 K lay 10 to 80% above the full Boltzmann equation in our tests.", "The wire is a square one along a, the best of three directions at right angles, whose walls scatter every electron diffusely. Wires in other directions may differ: in our two tests on cubic metals, they gave up to 7% more in NiAl, and about twice as much in ReO₃.", "The mean free path isn't scaled to the converged plasma energy, and its convergence with the mesh for the Fermi surface wasn't checked. With an eighth of the points on the mesh for the Fermi surface, the resistivity comes out 4% lower, and changes by up to 5% along single directions, and the wire's differs by 1%. The full mesh's density of states is within 3% of the converged one. The phonons' own mesh wasn't refined. At q = (0.5, 0, 0) and q = (0.5, 0, 0.5) in the reciprocal axes of the cell that is given, where a distortion would double the primitive cell, the phonons are merely interpolated, so an instability there could be missed.", "The remaining notes are on the crystal's structure and ground state.", "The crystal lies 26 meV per atom above another structure of this formula, one from OQMD in space group F-43m."]}, "run_times": {"this_property": ["Our DFT code, r²SCAN single point, 2 runs (6 atoms): 5 s (75 k-points) and 15 s (847 k-points) on 4 vCPUs (Intel Xeon).", "Our DFT code, r²SCAN relaxation (6 atoms, 320 k-points, 2 steps): 21 s on 4 vCPUs (Intel Xeon).", "Our DFT code, r²SCAN DFPT electron–phonon coupling with its ground state, Boltzmann resistivity and Eliashberg equations (6 atoms, 144 k-points, 18-point q-mesh, 3,888-point fine k- and q-mesh): 27 min on 16 vCPUs (Intel Xeon).", "Together these used 7.2 vCPU-hours."]}}